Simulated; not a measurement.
{"film": "amorphous In–Ga–Zn oxide (In:Ga:Zn = 1:1:2)", "defect": "one added H", "series": "Added H atoms in amorphous In–Ga–Zn oxide (In:Ga:Zn = 1:1:2), from site to site", "method": "Plane-wave PAW DFT in our DFT code, at the one k-point (¼, ¼, ¼) and at the film's own fixed lattice. r²SCAN found the structures, with the middle of a smooth cutoff at 330 eV in the searches and then at 540 eV. HSE06, DD-PBE0 and HISS are single points at those structures, at 510 eV. DD-PBE0 has 1/ε∞ = 0.28 of exact exchange, by the film's calculated ε∞, and HISS is a double range-separated hybrid. An even number of electrons was relaxed without spin, and then tested for a lower magnetic state in r²SCAN, but in the hybrids only at saddles with a narrow gap. \"HSE06, relaxed\" is no single point, but has each structure converged again in HSE06. At each charge DFT relaxed starting structures about the site, and for a full shell that stayed there a learned potential proposed more. The lowest form at the site was taken, which needn't be the lowest in the cell. Where hops were searched, it then settled, step by step, into any lower minimum that it reaches with its electrons kept, either over less than 0.2 eV or, if that minimum is no hop away, by a way no higher than its lowest hop. Values are for the settled form unless they say otherwise. H was searched throughout one sphere, of radius 3.5 Å about an O, so its forms lie at different places. At +1 it's a hydroxyl. At −1 it was searched as H⁻ on metal, and separately as a hydroxyl beside two electrons that metals trap within 4.2 Å of the H, and a level takes the lower of those in each method unless it says otherwise. That second search mostly began by drawing two metals together as the O between them made way. It had no learned potential, hops or settling, so how fast its form arises is unknown, and charge 0 wasn't started from it. A formation energy has the Fermi level at the conduction edge, counts O from ½O₂ and H from ½H₂ at rest, and has Kumagai and Oba's correction for a charge's images. A level (q/q′) is the Fermi level at which those charges tie. Levels are counted from the same method's conduction edge in the perfect cell, with its atoms at rest, so a negative one is in the gap and a positive one in the band. That edge is at Γ, from a 2×2×2 mesh. Electrons that spread over more than a quarter of the atoms are the band's, and give no value. Atoms' shares and charges, lengths and harmonic wavenumbers are r²SCAN's. A free energy adds the ideal gas and three modes for each atom that comes or goes, and no other change in the film's vibrations or edges. To see whether the glass itself had relaxed, each full shell's form was undone, with any missing O put back in the best of up to 25 holes. A form one hop away wasn't, and may include such a gain. It's the end of one of the lowest few hops, and others may end lower. In, Ga and Zn count as bonded to O within 2.65, 2.35 and 2.5 Å, and to H within 2.45, 2.2 and 2.25. A bond to O is broken or made if it passes that by 0.15 Å on both sides. Coordinates are in Å from the O, the vacant site, the H or the middle of two H.", "film's_making": "The film is modelled by 8 cubic, periodic and stoichiometric cells of 162 atoms, with no surface and no hydrogen of their own. A learned potential cooled each from a melt, at 30 K/ps from 1,900 to 700 K, at no pressure. Most compositions were cooled more slowly, but those like this one then tend to crystallise. r²SCAN relaxed the cells to zero pressure, though a cube keeps a shear stress of about 1 GPa, and aged them: it put a vacancy (neutral, and +2) or a proton at each O, or a hydride beside each metal atom, relaxed, undid that and relaxed again, and kept any form that was over 0.04 eV lower with no O–O or metal–metal bond. A wider search can still find lower ones. A sputtered or ALD film isn't made so, and its structure may differ.", "known_errors": "At 34 sites r²SCAN's search was repeated with twice the effort and another seed. Of their 60 forms, 49 kept their energy within 0.05 eV. Seven came out lower, by up to 0.4 eV (about 30% of r²SCAN's gap), and four higher, by up to 0.75. Forms in five compositions were relaxed again in cells eight times as large, in r²SCAN at the lower cutoff and with no new search. Some bare vacancies then gave their electrons to the band, and fell by 0.4 to 1.5 eV (30% of r²SCAN's gap or more), so the small cell can hold forms that a film wouldn't. They were all three neutral ones whose filled level lay within 0.3 eV of the conduction edge, three of 13 from there to 0.7, and seven of nine at +1 within 0.6, but none of 13 deeper forms. With electrons kept at the defect, 39 levels moved by 0.05 eV (root mean square; 4% of that gap), and 81 formation energies by 0.06, but 20 others, in which more than five atoms move over 0.5 Å, by 0.18 (15%). At the same structures, 16 r²SCAN levels differed in VASP by 0.04 eV, and 40 formation energies by 0.07 (root mean squares; 3 and 5% of the gap). From each method's conduction edge, 29 levels lay on average 0.57 eV higher in r²SCAN than in the RPA with G₀W₀'s edge, and 0.40 higher in HSE06 (19 and 14% of G₀W₀'s gap). DD-PBE0's and HISS's differed from the RPA's by 2 and 5% of it (root mean squares), though their gaps are 17% wider. Those tests were made before the hydroxyl was searched at −1. With about twice the starts its energy stayed within 0.05 eV at 17 of 24 sites, fell at six, by up to 0.3 eV (about 25% of r²SCAN's gap), and rose at one, by 0.4. A site then also starts from the whole cell's other minima, which lowered about one in eight, by a median of 0.3 eV and up to 1.2. Others may be missed by as much. In cells eight times as large, 20 forms with two electrons trapped beside one H were relaxed again too. Five of the nine whose filled level lay over r²SCAN's conduction edge or within 0.3 eV of it gave them to the band, but none of 11 deeper ones. With their electrons kept, their levels moved by 0.05 eV (root mean square; 3% of r²SCAN's gap). With the hydroxyl, 13 r²SCAN levels differed in VASP by 0.02 eV (2% of the gap), and 11 lay on average 0.57 eV over the RPA's, HSE06's 0.36 over, DD-PBE0's 0.04 under and HISS's 0.06 over (19, 12, 1 and 2% of G₀W₀'s gap). The correction for images puts its whole charge at the H, which by a model of two point charges lowers its level by about 0.02 eV.", "lab_check": "We found no measured thermodynamic level or formation energy of this defect in an amorphous film, so those and their trends with composition are unchecked. r²SCAN and HSE06 make H a shallow donor in crystalline ZnO, In₂O₃ and β-Ga₂O₃, as H or muonium is observed to be, while DD-PBE0 and HISS put its (+1/−1) level 0.3 eV under β-Ga₂O₃'s conduction edge. In dense amorphous InGaZnO₄ each method makes the lowest H⁺ stabler than the lowest H⁻ up to the conduction edge, in all eight cells, and in HSE06 no neutral atom was stable at any of 58 sites, as measured carriers and muons imply. A hydroxyl beside two trapped electrons, which was searched after that check, is stabler than the cell's lowest H⁺ at the edge in one of them in DD-PBE0 and HISS, and in none in r²SCAN or HSE06. With no bar set, H⁻'s filled level there (at the 50 or so sites where it stood out from the valence band) was on average 27% shallower in HSE06 than a measured state that grows with H but may be OH's, and 3 to 6% deeper in HISS and DD-PBE0. Five of hydrogen's harmonic wavenumbers in crystalline ZnO and In₂O₃ were 5.3% from measured ones in r²SCAN (root mean square, with the stretches' anharmonicity taken out), which just misses our bar of 5%. HSE06's gap of amorphous InGaZnO₄ is 21% under measured ones, and DD-PBE0's and HISS's are 8 to 9% over.", "cell": {"atoms": "In18 Ga18 Zn36 O90", "side_Å": 12.73, "film's_density_g/cm³": 5.67}, "site": "cell 8, site 121, an O that was chosen at random, apart from its cell's others", "cell's_gap_eV": {"r²SCAN": 1.32, "HSE06": 2.43, "DD-PBE0": 3.41, "HISS": 3.34, "HSE06, relaxed": 2.46}, "calculated_static_permittivity_in_the_correction": 11.5, "charges": [{"charge": "+1", "starting_structures": "57, of which 10 went to another place or bonding", "hydrogen_is": "a hydroxyl", "hydrogen": [{"nearest_O_Å": 1.006, "next_O_Å": 1.57, "between_those_O_Å": 2.57, "nearest_O's_metals": "Ga at 1.87 Å (4 O), In at 2.16 Å (5 O)", "Bader_charge_e": 0.63}], "from_the_chosen_site_Å": 3.32, "film's_change": {"furthest_move": "Zn by 1.46 Å", "move_over_0.5_Å": "2 Zn and 3 O", "bonds_broken": "1 Ga–O and 3 Zn–O", "bonds_made": "3 Zn–O"}, "atoms_within_3.5_Å_xyz": "H 0.00 0.00 0.00; O -0.06 -0.35 0.94; O 0.28 0.47 -1.47; Ga 1.51 -1.14 1.56; Zn 2.28 0.71 -1.01; O -0.55 2.47 0.82; Ga -0.09 -0.99 -2.47; In -1.43 0.84 2.14; In -0.26 2.49 -1.31; O 0.96 -2.21 -1.49; O 2.95 -0.37 0.66; Zn -2.55 -1.76 -0.72; O -3.20 -0.23 0.20; O 1.81 2.55 -0.72; Ga 0.11 -3.22 -0.24; Zn 1.30 2.78 1.24; O 1.17 -2.97 1.33; O -1.69 -1.82 -2.44; O -1.59 -3.10 0.29", "H's_wavenumbers_cm⁻¹": [2862, 1243, 1004], "formation_energy_eV": {"r²SCAN": -1.03, "HSE06": -0.83, "DD-PBE0": -0.43, "HISS": -0.55, "HSE06, relaxed": -0.8}, "of_which_the_images'_correction_in_r²SCAN_eV": 0.13, "to_add_for_a_free_energy_eV": {"for its H, against 0.05 bar of H₂": {"100 °C": 0.43}}}, {"charge": "0", "searched_without": "any start from the hydroxyl beside trapped electrons, which with one electron may be a form too, and the lowest", "starting_structures": "2, of which 1 gave electrons to the conduction band", "hydrogen_is": "H on metal", "hydrogen": [{"nearest_O_Å": 2.276, "its_metals": "Zn at 1.73 Å (3 O), Zn at 1.96 Å (4 O)", "Bader_charge_e": -0.2}], "from_the_chosen_site_Å": 2.16, "film's_change": {"furthest_move": "O by 1.51 Å", "move_over_0.5_Å": "1 O and 1 Zn", "bonds_broken": "2 Zn–O", "bonds_made": "1 Zn–O"}, "formation_energy_eV": {"r²SCAN": 2.38, "HSE06": 2.68, "DD-PBE0": 2.71, "HISS": 2.8}}, {"charge": "−1", "searched_as": "H⁻ on metal", "starting_structures": "45, of which 5 went to another place or bonding and 16 gave electrons to the conduction band", "hydrogen_is": "H on metal", "hydrogen": [{"nearest_O_Å": 2.509, "its_metals": "Zn at 1.71 Å (3 O), Ga at 1.74 Å (4 O)", "Bader_charge_e": -0.45}], "from_the_chosen_site_Å": 2.75, "film's_change": {"furthest_move": "O by 1.76 Å", "move_over_0.5_Å": "1 O and 1 Zn", "bonds_broken": "2 Zn–O", "bonds_made": "1 Zn–O"}, "atoms_within_3.5_Å_xyz": "H 0.00 0.00 0.00; Zn -0.12 -0.36 1.67; Ga 1.57 -0.40 -0.63; O 0.86 -2.23 -0.76; O 2.23 1.27 -0.24; Zn -2.03 1.53 0.53; O -1.69 0.58 2.16; O 1.39 0.43 2.63; O -0.75 2.97 0.17; O 0.15 -2.23 2.11; O 2.77 -1.28 0.64; O -2.97 0.57 -0.85; Ga 1.50 -2.64 0.94; O -0.77 1.54 -2.86; In 1.40 3.00 0.46; O 2.44 -0.39 -2.29; O -2.06 -1.50 -2.22; Zn -0.46 -2.73 -2.01", "H's_wavenumbers_cm⁻¹": [1378, 1079, 776], "highest_filled_Kohn–Sham_level_with_over_8%_on_H,_where_near_or_over_the_valence_edge_eV": {"r²SCAN": -1.08, "HSE06": -2.06, "DD-PBE0": -3.03, "HISS": -2.91, "HSE06, relaxed": -2.08}, "formation_energy_eV": {"r²SCAN": 1.34, "HSE06": 1.19, "DD-PBE0": 0.76, "HISS": 0.79, "HSE06, relaxed": 1.15}, "of_which_the_images'_correction_in_r²SCAN_eV": 0.1, "to_add_for_a_free_energy_eV": {"for its H, against 0.05 bar of H₂": {"100 °C": 0.32}}}, {"charge": "−1", "searched_as": "a hydroxyl beside two trapped electrons", "starting_structures": "97, of which 59 gave electrons to the conduction band, 14 went to another place or bonding and 1 trapped their charge elsewhere in the film. The structure given was relaxed from a minimum of another search in this cell", "hydrogen_is": "a hydroxyl", "hydrogen": [{"nearest_O_Å": 1.026, "next_O_Å": 1.51, "between_those_O_Å": 2.52, "nearest_O's_metals": "Ga at 1.87 Å (4 O), Zn at 2.01 Å (4 O)", "Bader_charge_e": 0.63}], "trapped_electrons": {"of_the_highest_filled_level": "In with 3 O has 30% (and gains 0.94 e)"}, "from_the_chosen_site_Å": 3.15, "film's_change": {"furthest_move": "O by 2.64 Å", "move_over_0.5_Å": "2 O, 2 Zn and 1 In", "bonds_broken": "2 In–O and 2 Zn–O", "bonds_made": "1 In–O and 3 Zn–O"}, "atoms_within_3.5_Å_xyz": "H 0.00 0.00 0.00; O 0.09 -0.23 1.00; O -0.40 0.33 -1.42; Zn -1.67 -1.17 1.14; Ga 1.64 -1.15 1.51; O 1.35 -1.89 -1.09; Ga 0.14 -1.09 -2.33; In -0.24 2.35 -1.13; O -0.51 2.66 0.97; O 1.85 2.41 -0.61; O -3.12 -0.33 0.30; Ga 0.04 -3.17 -0.54; Zn 3.01 0.91 -0.82; O 3.21 -0.36 0.82; O -1.26 -3.04 0.75; Zn 1.37 2.78 1.35; In -1.65 1.35 2.73", "H's_wavenumbers_cm⁻¹": [2540, 1214, 1174], "trapped_electrons'_Kohn–Sham_level_eV": {"r²SCAN": -0.25, "HSE06": -0.83, "DD-PBE0": -1.68, "HISS": -1.26, "HSE06, relaxed": -0.92}, "formation_energy_eV": {"r²SCAN": 1.01, "HSE06": 0.71, "DD-PBE0": 0.31, "HISS": 0.45, "HSE06, relaxed": 0.69}, "of_which_the_images'_correction_in_r²SCAN_eV": 0.07, "to_add_for_a_free_energy_eV": {"for its H, against 0.05 bar of H₂": {"100 °C": 0.42}}, "relaxed_at_+1,_in_r²SCAN_at_the_lower_cutoff": {"over_the_form_given_at_+1_eV": 1.86, "film's_furthest_atom_from_its_first_place_Å": 2.57}}], "level_(+1/−1)_from_the_conduction_edge_eV": {"r²SCAN": 1.02, "HSE06": 0.77, "DD-PBE0": 0.37, "HISS": 0.5, "HSE06, relaxed": 0.75}, "that_level_with_each_form_at_−1_eV": {"searched as H⁻ on metal": {"r²SCAN": 1.18, "HSE06": 1.01, "DD-PBE0": 0.59, "HISS": 0.67, "HSE06, relaxed": 0.98}, "searched as a hydroxyl beside two trapped electrons": {"r²SCAN": 1.02, "HSE06": 0.77, "DD-PBE0": 0.37, "HISS": 0.5, "HSE06, relaxed": 0.75}}, "stable_charge_at_the_conduction_edge,_before_any_hop": {"r²SCAN": "+1", "HSE06": "+1", "DD-PBE0": "+1", "HISS": "+1", "HSE06, relaxed": "+1"}, "those_methods_agree_on_it": true, "notes": ["At charge +1, the film doesn't go back once the defect is undone, but in r²SCAN stays 0.38 eV over where it began.", "At charge 0, relaxing in HSE06 led to another structure, with a move of 0.8 Å, so that has no value.", "In the first form at −1, the film doesn't go back once the defect is undone, but in r²SCAN stays 0.29 eV over where it began.", "In the second form at −1, in r²SCAN, the highest filled level lies over the conduction edge or within 0.3 eV of it, so in a larger cell the band may take its electrons.", "In the second form at −1, the film doesn't go back once the defect is undone, but in r²SCAN stays 1.25 eV over where it began."], "note_on_the_runs": "A run of rough relaxations has up to four, with the time of all and the steps of the longest.", "run_times": ["rough r²SCAN relaxations of a search, in our DFT code, 33 runs (162 to 163 atoms): 45 to 520 s each on 8 vCPUs (AMD EPYC, Intel Xeon).", "relaxations with a learned potential, and not DFT, 2 runs (163 atoms): 4 to 5 s each on one shared H100.", "r²SCAN relaxation and single point, in our DFT code, 8 runs (162 to 163 atoms): 184 to 430 s each on 8 vCPUs (AMD EPYC, Intel Xeon).", "single points in HSE06, DD-PBE0, HISS, with the search for lower states, in our DFT code, 4 runs (162 to 163 atoms): 38 to 114 s each on one H200.", "HSE06 relaxation and single point, in our DFT code, 4 runs (162 to 163 atoms): 23 to 60 s each on one H200.", "r²SCAN force constants by finite differences, in our DFT code, 3 runs (163 atoms): 202 to 458 s each on 8 vCPUs (AMD EPYC).", "the molecule H₂ in each method, in our DFT code (2 atoms): 43 s on one H200.", "rough r²SCAN relaxations of a search, in our DFT code, 27 runs (162 to 163 atoms): 126 to 2,444 s each on 4 vCPUs (AMD EPYC, Intel Xeon).", "single points in HSE06, DD-PBE0, HISS, with the search for lower states, in our DFT code (163 atoms): 38 s on one H100.", "HSE06 relaxation and single point, in our DFT code (163 atoms): 25 s on one H100.", "single points in r²SCAN, HSE06, DD-PBE0, HISS, with the search for lower states, in our DFT code (162 atoms): 154 s on one H200.", "single points in HSE06, with the search for lower states, in our DFT code (162 atoms): 38 s on one H200."]}